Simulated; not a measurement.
{"material": "amorphous SiO₂/largely crystalline HfO₂ with an oxide layer of 75% Ba and 25% Ga", "family": "dipole layers between amorphous silica and largely crystalline hafnia", "design": {"dopant": "Ba", "codopant": "Ga", "share": 25}, "added_cations_1e14_per_cm2": {"Ba": 5.44, "Ga": 1.81}, "method": "Learned potentials made this structure. NEP89 quenched the two films, and PET-MAD relaxed them, and then, with every mass set to 25 u, melted the middle of the stack at 5000 K, held it at 3200 K for 4.5 ps, cooled it to 1400 K in 9 ps and then to 100 K, and relaxed it. r²SCAN at 500 eV (PAW, Γ point, dipole correction) then relaxed it for up to 12 steps, towards 0.12 eV/Å. Atoms tagged 0 stayed where the potentials put them, and those tagged 2 moved as one body. The undoped stacks' and crystalline oxides' values were calculated beforehand in the DFT code, with the same PAW files. A threshold shift is the vacuum step of a blank, which is the same stack with a layer of HfO₂, less this stack's.", "check_against_measurements": "This method missed its check: for six elements, differences between mean shifts were 0.32 V off, where 0.25 was allowed and predicting no change gives 0.44. That supports a large change's direction, and not its size. The other quantities are unchecked. No measured shift was compared for Ba. No measured shift was compared for Ga.", "limits": "There is no silicon channel, gate metal or fixed charge, and the layer was put at the interface by hand. The potentials have no explicit long-range electrostatics. PET-MAD's energies favour large dipoles more than r²SCAN's do, so it probably exaggerates differences between layers. The slab's free faces can set its gap. The melt's height is fixed by an assumed volume for each oxide, which the added thickness mostly repeats.", "note": "This is one small glass. Its step scatters from glass to glass by 0.6 to 1.2 V, depending on the layer, so only the mean of many is a prediction. A state's shares are as the DFT code divides it among the atoms, and another division would give other shares.", "zero_of_the_shifts": "The blank only adds HfO₂ to HfO₂, which should shift nothing, yet its vacuum step lies 0.26 ± 0.05 V from that of the stack with no layer, for an unknown cause. So the zero of these shifts is unsure by about that much, and those from the blank were mostly more negative than the measured ones.", "threshold_shift_of_all_cells_V": {"mean": -0.986, "standard_error": 0.088, "cells": 128, "mean_from_the_stack_with_no_layer": -0.721}, "r2SCAN": {"vacuum_step_hafnia_less_silica_eV": -1.09, "slab_gap_eV": 3.647, "highest_filled_state_shares": {"Si": 0.01, "O": 0.89, "Hf": 0.0, "Ga": 0.0, "Ba": 0.1}, "lowest_empty_state_shares": {"Si": 0.02, "O": 0.59, "Hf": 0.11, "Ga": 0.13, "Ba": 0.15}, "threshold_shift_V": -0.688, "largest_force_left_eV_per_angstrom": 0.279, "dopants": {"Ba": {"effective_coordination_number": 4.89, "oxygen_bond_angstrom": 2.701, "share_of_its_oxygens_on_Si": 0.35, "share_of_its_oxygens_on_Hf": 0.55}, "Ga": {"effective_coordination_number": 3.95, "oxygen_bond_angstrom": 1.849, "share_of_its_oxygens_on_Si": 0.14, "share_of_its_oxygens_on_Hf": 0.71}}, "Si_O_Si_bridges": 45, "oxygens_on_one_Si": 6, "O_O_bonds": 0}, "structure_from_the_learned_potentials": {"cell_angstrom": [10.5, 10.5, 29.0], "elements": "Si O O Si O O O O O O O O O O Si O O O O Si O Si O Si O O O Si O O Si O Si Si O O O O O Si O O Si Si Si Si Si O O O O O O Si Si O O O Si Si Si Si O O O O O O Si Si O O O O O Hf O O Hf Hf O O O Hf Hf O Hf O Hf O O Hf O O O O O O O O O O Hf Hf O Hf O Hf Hf Hf O O Hf O O O O O O O O Hf O O O O O O Hf O O Hf O Hf Hf O Hf O Hf Hf Hf O O O O O Ga O O O Ba O Ba Ba Ba O O Ba O Ga Ba", "tags": "01100000110010110111111101010010011001101110101111100110110000110000011012222112121222122211122222122121112111112111221112112121122211112221212211111111111111111", "positions_angstrom": [[5.218, 5.362, 7.824], [1.669, 6.298, 11.27], [8.048, 4.008, 9.467], [4.324, 3.213, 5.936], [1.137, 1.319, 5.751], [6.629, 0.207, 5.954], [0.399, 10.289, 7.905], [4.559, 6.758, 7.265], [1.681, 5.643, 8.735], [1.992, 2.451, 14.636], [2.836, 3.386, 5.294], [2.194, 7.564, 6.481], [0.811, 8.162, 9.764], [7.838, 1.337, 8.071], [1.714, 3.967, 8.85], [9.81, 6.038, 9.887], [4.456, 1.588, 6.064], [7.729, 1.04, 14.626], [8.666, 6.062, 14.327], [10.426, 0.923, 11.747], [5.114, 5.424, 9.42], [4.317, 9.931, 9.268], [3.292, 0.427, 10.054], [7.235, 3.096, 10.667], [0.028, 6.51, 5.333], [6.588, 10.246, 12.622], [10.154, 7.907, 7.486], [0.894, 6.531, 9.885], [5.563, 3.87, 5.059], [4.366, 4.037, 7.358], [1.807, 2.781, 13.084], [4.326, 9.26, 6.113], [7.028, 4.199, 5.761], [9.426, 4.707, 8.957], [8.936, 9.596, 9.321], [3.38, 8.829, 8.477], [7.637, 2.713, 5.969], [5.32, 9.336, 10.396], [2.931, 2.018, 12.188], [1.472, 2.885, 6.03], [4.096, 5.058, 11.732], [8.378, 9.029, 14.348], [5.35, 9.312, 12.065], [0.607, 7.782, 6.163], [2.718, 5.67, 12.358], [0.201, 0.11, 6.284], [7.938, 10.351, 13.546], [5.589, 3.159, 10.448], [0.315, 2.302, 12.562], [7.613, 3.756, 12.056], [3.935, 10.102, 12.478], [1.792, 2.91, 7.622], [9.182, 0.542, 5.973], [4.42, 4.26, 10.356], [8.57, 0.738, 9.458], [9.522, 5.233, 7.382], [7.544, 1.49, 10.491], [2.984, 3.683, 9.823], [10.381, 8.952, 8.718], [7.81, 1.194, 6.469], [5.103, 0.162, 6.506], [3.623, 8.076, 7.052], [0.173, 3.71, 9.341], [9.993, 1.186, 10.204], [5.194, 0.178, 8.113], [0.514, 9.245, 5.449], [6.644, 5.122, 7.056], [0.252, 3.848, 5.557], [9.777, 5.136, 5.795], [2.883, 0.489, 11.621], [1.872, 4.388, 12.925], [8.309, 4.967, 5.074], [7.155, 1.722, 19.975], [5.377, 8.363, 22.116], [5.378, 5.644, 21.932], [1.88, 6.899, 23.513], [1.879, 5.645, 21.932], [0.078, 1.676, 19.939], [8.802, 5.727, 19.86], [5.375, 1.643, 23.505], [8.831, 1.91, 18.117], [3.625, 0.35, 23.87], [3.857, 3.375, 16.584], [7.126, 9.481, 22.402], [0.127, 4.236, 22.419], [1.874, 3.118, 22.123], [1.931, 3.857, 16.157], [7.124, 2.79, 23.939], [8.874, 1.643, 23.507], [8.877, 3.122, 22.126], [0.159, 4.435, 20.258], [3.673, 3.193, 18.765], [5.236, 5.945, 15.427], [7.126, 8.045, 23.935], [1.87, 0.395, 21.918], [8.881, 5.649, 21.938], [8.874, 0.396, 21.919], [1.879, 8.365, 22.115], [10.38, 6.924, 19.698], [0.125, 2.79, 23.941], [5.375, 0.392, 21.917], [7.137, 4.412, 20.302], [3.627, 4.233, 22.412], [1.882, 0.623, 19.794], [0.202, 9.692, 20.293], [5.6, 5.962, 19.822], [3.628, 8.047, 23.934], [1.73, 5.814, 19.78], [7.184, 3.136, 18.526], [0.022, 3.144, 18.548], [7.321, 6.844, 19.265], [3.587, 4.714, 20.215], [5.378, 6.897, 23.514], [5.458, 4.631, 18.314], [9.074, 9.723, 18.232], [5.15, 10.021, 17.969], [7.124, 0.349, 23.874], [3.63, 5.602, 23.886], [7.081, 9.768, 20.311], [6.803, 3.345, 16.39], [5.357, 2.074, 18.337], [3.628, 9.482, 22.398], [8.861, 4.484, 18.308], [1.958, 2.126, 18.24], [7.128, 5.602, 23.892], [4.618, 7.295, 18.928], [8.878, 8.368, 22.124], [1.812, 4.555, 18.213], [8.798, 0.447, 19.776], [5.377, 3.117, 22.12], [0.135, 5.602, 23.895], [1.874, 1.643, 23.506], [3.618, 8.308, 16.138], [5.43, 0.476, 19.764], [3.585, 8.734, 18.088], [2.107, 5.676, 15.601], [0.129, 9.483, 22.4], [0.122, 0.348, 23.875], [8.88, 6.9, 23.52], [0.26, 8.521, 18.471], [7.127, 4.236, 22.417], [3.589, 9.725, 20.176], [3.625, 2.791, 23.935], [0.132, 8.046, 23.934], [5.52, 7.865, 12.627], [2.065, 7.404, 18.681], [3.592, 6.766, 15.185], [3.631, 1.768, 20.15], [10.281, 8.069, 16.624], [2.957, 6.815, 13.429], [5.308, 1.026, 15.855], [1.313, 0.03, 11.801], [0.246, 7.396, 14.311], [8.658, 3.589, 14.486], [7.572, 7.465, 16.28], [1.771, 9.924, 18.108], [0.082, 3.199, 16.475], [9.901, 0.431, 16.143], [9.264, 0.178, 12.573], [5.374, 4.474, 16.422], [7.408, 6.412, 12.166]]}, "structure_after_r2SCAN": {"cell_angstrom": [10.5, 10.5, 29.0], "elements": "Si O O Si O O O O O O O O O O Si O O O O Si O Si O Si O O O Si O O Si O Si Si O O O O O Si O O Si Si Si Si Si O O O O O O Si Si O O O Si Si Si Si O O O O O O Si Si O O O O O Hf O O Hf Hf O O O Hf Hf O Hf O Hf O O Hf O O O O O O O O O O Hf Hf O Hf O Hf Hf Hf O O Hf O O O O O O O O Hf O O O O O O Hf O O Hf O Hf Hf O Hf O Hf Hf Hf O O O O O Ga O O O Ba O Ba Ba Ba O O Ba O Ga Ba", "tags": "01100000110010110111111101010010011001101110101111100110110000110000011012222112121222122211122222122121112111112111221112112121122211112221212211111111111111111", "positions_angstrom": [[5.218, 5.362, 7.824], [1.717, 6.312, 11.206], [8.07, 3.97, 9.489], [4.324, 3.213, 5.936], [1.137, 1.319, 5.751], [6.629, 0.207, 5.954], [0.399, 10.289, 7.905], [4.559, 6.758, 7.265], [1.679, 5.646, 8.683], [1.955, 2.294, 14.442], [2.836, 3.386, 5.294], [2.194, 7.564, 6.481], [0.828, 8.168, 9.745], [7.838, 1.337, 8.071], [1.711, 3.979, 8.836], [9.836, 6.035, 9.866], [4.456, 1.588, 6.064], [7.827, 0.162, 14.825], [8.409, 5.491, 14.898], [10.371, 0.827, 11.737], [5.103, 5.419, 9.42], [4.304, 9.932, 9.253], [3.256, 0.432, 9.981], [7.246, 3.059, 10.675], [0.028, 6.51, 5.333], [6.584, 10.152, 12.586], [10.154, 7.907, 7.486], [0.902, 6.536, 9.843], [5.563, 3.87, 5.059], [4.366, 4.037, 7.358], [1.695, 2.749, 12.937], [4.326, 9.26, 6.113], [7.028, 4.199, 5.761], [9.43, 4.701, 8.972], [8.912, 9.566, 9.28], [3.38, 8.829, 8.477], [7.637, 2.713, 5.969], [5.273, 9.323, 10.392], [2.815, 2.087, 11.978], [1.472, 2.885, 6.03], [4.071, 4.993, 11.754], [8.328, 8.307, 13.686], [5.267, 9.329, 12.047], [0.607, 7.782, 6.163], [2.658, 5.601, 12.316], [0.201, 0.11, 6.284], [7.972, 9.842, 13.426], [5.6, 3.16, 10.456], [0.195, 2.248, 12.497], [7.619, 3.616, 12.109], [3.927, 10.25, 12.445], [1.792, 2.91, 7.622], [9.182, 0.542, 5.973], [4.422, 4.244, 10.344], [8.531, 0.696, 9.449], [9.522, 5.233, 7.382], [7.503, 1.443, 10.476], [2.991, 3.704, 9.787], [10.381, 8.952, 8.718], [7.81, 1.194, 6.469], [5.103, 0.162, 6.506], [3.623, 8.076, 7.052], [0.184, 3.702, 9.345], [9.949, 1.124, 10.201], [5.194, 0.178, 8.113], [0.514, 9.245, 5.449], [6.644, 5.122, 7.056], [0.252, 3.848, 5.557], [9.777, 5.136, 5.795], [2.839, 0.528, 11.536], [1.711, 4.354, 12.792], [8.309, 4.967, 5.074], [7.117, 1.124, 19.897], [5.322, 7.75, 22.061], [5.323, 5.031, 21.877], [1.825, 6.285, 23.458], [1.824, 5.032, 21.877], [0.022, 1.063, 19.887], [8.749, 5.075, 19.813], [5.32, 1.03, 23.45], [8.795, 1.291, 18.04], [3.57, -0.263, 23.815], [3.775, 2.832, 16.531], [7.071, 8.868, 22.347], [0.072, 3.623, 22.364], [1.819, 2.505, 22.068], [1.888, 3.422, 16.122], [7.069, 2.177, 23.884], [8.819, 1.03, 23.453], [8.822, 2.508, 22.072], [0.095, 3.826, 20.214], [3.624, 2.593, 18.704], [5.1, 5.373, 15.281], [7.071, 7.432, 23.88], [1.815, -0.219, 21.863], [8.826, 5.036, 21.883], [8.819, -0.217, 21.864], [1.824, 7.752, 22.06], [10.296, 6.259, 19.443], [0.07, 2.176, 23.886], [5.32, -0.221, 21.863], [7.062, 3.788, 20.233], [3.572, 3.62, 22.357], [1.838, 0.046, 19.754], [0.152, 9.066, 20.224], [5.546, 5.334, 19.764], [3.574, 7.433, 23.879], [1.667, 5.214, 19.739], [7.127, 2.518, 18.428], [-0.038, 2.535, 18.497], [7.282, 6.229, 19.25], [3.552, 4.127, 20.144], [5.323, 6.284, 23.459], [5.443, 4.044, 18.208], [9.013, 9.084, 18.176], [5.192, 9.41, 17.959], [7.069, -0.265, 23.82], [3.575, 4.988, 23.832], [7.036, 9.165, 20.257], [6.685, 2.708, 16.294], [5.288, 1.474, 18.279], [3.573, 8.868, 22.343], [8.794, 3.85, 18.249], [1.905, 1.538, 18.221], [7.073, 4.989, 23.837], [4.648, 6.645, 18.747], [8.823, 7.754, 22.069], [1.76, 3.987, 18.177], [8.745, -0.171, 19.706], [5.322, 2.504, 22.065], [0.08, 4.989, 23.84], [1.819, 1.03, 23.451], [3.644, 7.858, 16.153], [5.395, -0.098, 19.725], [3.595, 8.167, 18.114], [2.011, 5.257, 15.612], [0.074, 8.87, 22.345], [0.067, -0.265, 23.82], [8.825, 6.287, 23.465], [0.269, 7.951, 18.398], [7.072, 3.622, 22.362], [3.562, 9.127, 20.128], [3.57, 2.178, 23.88], [0.077, 7.433, 23.879], [5.203, 7.926, 12.724], [2.073, 6.868, 18.777], [3.488, 6.338, 15.201], [3.582, 1.186, 20.115], [10.322, 7.681, 16.501], [2.842, 6.636, 13.493], [5.314, 0.365, 15.782], [1.298, 0.006, 11.767], [-0.016, 6.701, 14.242], [8.578, 3.033, 14.528], [7.55, 7.155, 16.672], [1.759, 9.366, 18.064], [0.084, 2.624, 16.435], [10.088, -0.133, 16.092], [9.263, 0.057, 12.616], [5.309, 3.914, 16.316], [6.725, 6.031, 13.015]]}, "run_times": ["melt and quench of 2 cells with the learned potential PET-MAD, 64 runs (161 atoms): 2,061 to 5,702 s each on 4 vCPUs (AMD EPYC, Intel Xeon).", "r²SCAN relaxation, 128 runs (161 atoms): 118 to 1,322 s each on 16 vCPUs (AMD EPYC, Intel Xeon).", "HSE06 single point, 4 runs (161 atoms): 533 to 965 s each on 16 vCPUs (AMD EPYC, Intel Xeon)."]}